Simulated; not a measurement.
{"formula": "EuNiF5", "space_group": "C2/c", "property": "orbital make-up of the electronic states", "method": {"name": "r²SCAN+U (U = 2.4 eV on Ni), with Löwdin's projections of the states", "program": "our DFT code", "known_error": "In our tests on eleven compounds of Cr to Ni, VASP's U, which acts on other orbitals than our DFT code's, gave the d states 1 to 9 points more of the valence edge, in one made the lowest empty state another band's, and moved the d states' centre up by up to 0.4 eV and the anion's p down by up to 0.6 in the five where those were compared, while another choice of orbitals often changes a share by 10 to 60% of itself."}, "notes": ["Our DFT code projects the states on free atoms' orbitals, made orthogonal by Löwdin's method, and our own script averages over energy, so counts and shares are approximate.", "A shell's centre is the mean energy of the middle 80% of its filled states, over all its element's atoms, and its marks are the means around their 10% and 90% points. Its count includes its share of the bonds, so a formally empty shell has one too.", "What a shell has below the lowest energy that is counted, as in the 2s bands of N, O and F, is left out, so its count can be short.", "Energies are from the valence-band top, and states are counted down to −12 eV. A shell may have gaps between its marks, so its centre is a mean and needn't be a level. Weight in a distant band can pull a mark far out, and the centre too.", "The U lowers the filled states of the shell that it acts on and raises the empty ones, so these figures depend on its size.", "The shares of the highest filled and the lowest empty state are means over any states that are degenerate with them. Those within 0.3 eV can differ, since a flatter band nearby can outweigh that state.", "The rest of the states lies in shells that aren't named, such as most elements' outer s, or in no orbital, as between the atoms. Most metals' empty p shells aren't projected on, so their neighbours' counts and shares take in part of that weight.", "The d shell of Eu is wide enough to take in part of the neighbours' states, so its weight in the filled states can be too high.", "These states are calculated without spin–orbit coupling, which would split Eu 4f.", "The remaining notes are on the crystal's structure and ground state.", "r²SCAN puts Eu's filled 4f levels too high, which narrows the gap of a compound of divalent Eu or closes it, and its volume can be 5% too small. It also binds trivalent Eu too weakly, by about 0.6 eV for each Eu atom beyond its usual error, in our test against measurement.", "Beside the open 4f shell of trivalent Ce, Eu or Yb, the gap in r²SCAN+U usually opens at the 4f levels, and was 4 to 8 times too narrow in our tests on five oxides.", "r²SCAN+U can choose the wrong magnetic order, or give one to a crystal that really has none."], "caution": "The crystal's structure or ground state is in some doubt; see the notes after the results.", "structure": {"cell": {"a": 9.057, "b": 6.558, "c": 7.679, "beta": 114.91}, "sites": [["Eu", "4e", 0, 0.445, 0.25], ["Ni", "4a", 0, 0, 0], ["F", "4e", 0, 0.0884, 0.25], ["F", "8f", 0.0158, 0.3049, 0.9703], ["F", "8f", 0.2366, 0.0325, 0.6228]], "relaxed_in": "r²SCAN+U (U = 2.4 eV on Ni)", "starting_structure": "a guess, made by putting other elements into another crystal's structure, and relaxing or resizing it with learned potentials"}, "values": {"filled_shells": {"Eu 5d": {"electrons_per_atom": 0.9, "centre_eV": -3.71, "lower_mark_eV": -5.1, "upper_mark_eV": -1.9}, "Eu 4f": {"electrons_per_atom": 6.1, "centre_eV": -0.74, "lower_mark_eV": -2.0, "upper_mark_eV": -0.2}, "Ni 3d": {"electrons_per_atom": 8.1, "centre_eV": -1.87, "lower_mark_eV": -4.9, "upper_mark_eV": -0.5}, "F 2p": {"electrons_per_atom": 5.6, "centre_eV": -3.19, "lower_mark_eV": -4.8, "upper_mark_eV": -1.6}}, "shares_within_0.3_eV_of_the_valence_band_top_percent": {"Eu 4f": 83, "F 2p": 11, "Ni 3d": 4, "the rest": 1}, "shares_within_0.3_eV_of_the_conduction_band_bottom_percent": {"Eu 4f": 88, "F 2p": 9, "Ni 3d": 2, "the rest": 1}, "shares_of_the_highest_filled_state_percent": {"Eu 4f": 75, "F 2p": 17, "Ni 3d": 7, "the rest": 1}, "shares_of_the_lowest_empty_state_percent": {"Eu 4f": 93, "F 2p": 6, "the rest": 1}}, "ground_state": {"method": "r²SCAN+U", "program": "our DFT code", "energy_above_hull_meV_per_atom": 68, "magnetic_order": "antiferromagnetic"}, "notes_on_the_results": {"notes": ["The remaining notes are on the crystal's structure and ground state.", "Its Eu has a moment of about 6 μB, which marks it as trivalent, or nearly so. The real trivalent ion has no moment in its ground state, since its orbital moment, which is left out here, cancels its spin. r²SCAN+U also puts its one empty majority-spin 4f level at or just above the Fermi level, which closes any real gap or makes it far too narrow.", "In its magnetic order, a distortion strains the crystal by up to 0.6% and shifts atoms by up to 0.08 Å, which is averaged out in the structure that is given."]}, "run_times": {"this_property": ["Our DFT code, r²SCAN+U single point with density of states (28 atoms, 90 k-points, 528-point k-mesh for the density of states, spin-polarised): 11 min on 16 vCPUs (Intel Xeon)."]}}